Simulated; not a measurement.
{"formula": "KVO3", "space_group": "Pbcm", "property": "phonon spectrum", "method": {"name": "harmonic phonons by finite displacements in r²SCAN", "program": "The DFT code for the forces and phonopy 4.13 for the interpolation, with our own scripts for the force constants and sums", "known_error": "In our tests of r²SCAN on insulators without moments, the highest optical frequency at Γ, without any longitudinal shift, was typically 1.3% from the measured one (91 crystals) and the entropy at 298 K 1.2% (62), with nine in ten within about 6 and 4%, but one soft polar mode was 30% too low."}, "notes": ["The force constants are from frozen waves at 8 distinct wavevectors, on a superlattice that is at least 10 Å across. One further wave was calculated apart, and the interpolation doesn't use it.", "The LO–TO splitting is from Born charges and ε∞ found by perturbation theory with r²SCAN.", "The optical frequencies at Γ are without the shift of the longitudinal modes.", "The sums over the modes are given whether or not the crystal survives to each temperature, and leave out anharmonicity and thermal expansion.", "An instability between the calculated wavevectors could be missed, as could a weak one to a uniform strain.", "The Debye temperature is that of a Debye spectrum with the same mean frequency, and can lie far from the usual one, which rests on the sound waves.", "Wavevectors q are in the reciprocal axes of the conventional cell.", "The remaining notes are on the crystal's structure and ground state.", "In a chromate or an alkali metal's vanadate, the gap in r²SCAN can be too wide, as four were by 15 to 23% in our tests."], "caution": "Some of these results are doubtful; see the notes after them.", "values": {"has_imaginary_modes": false, "highest_frequency_cm-1": 1018, "optical_frequencies_at_gamma_cm-1": [42, 57, 68, 74, 83, 91, 96, 101, 101, 109, 112, 121, 122, 123, 128, 131, 134, 160, 161, 162, 168, 171, 187, 195, 214, 215, 242, 245, 248, 248, 248, 312, 327, 331, 345, 355, 359, 367, 368, 388, 391, 508, 508, 535, 542, 681, 681, 853, 895, 916, 926, 930, 931, 946, 972, 975, 1001], "highest_longitudinal_frequency_at_gamma_cm-1": 1018, "frequencies_at_zone_boundary_cm-1": {"q = (1/2, 0, 0)": [22, 23, 38, 55, 61, 69, 71, 72, 74, 84, 92, 108, 112, 113, 118, 127, 128, 138, 142, 157, 158, 161, 162, 162, 171, 171, 175, 215, 220, 230, 232, 233, 247, 248, 309, 334, 336, 339, 352, 356, 377, 383, 383, 390, 502, 510, 534, 541, 680, 681, 831, 866, 938, 939, 961, 965, 969, 979, 985, 997], "q = (0, 1/2, 0)": [36, 36, 50, 50, 58, 58, 60, 60, 93, 93, 95, 95, 117, 117, 121, 121, 133, 133, 134, 134, 140, 140, 184, 184, 190, 190, 209, 209, 218, 218, 242, 242, 250, 250, 325, 325, 342, 342, 354, 354, 367, 367, 393, 393, 508, 508, 538, 538, 681, 681, 896, 896, 926, 926, 931, 931, 973, 973, 1002, 1002], "q = (1/2, 1/2, 0)": [37, 37, 59, 59, 64, 64, 72, 72, 80, 80, 86, 86, 111, 111, 119, 119, 140, 140, 141, 141, 158, 158, 163, 163, 174, 174, 209, 209, 220, 220, 229, 229, 239, 239, 329, 329, 341, 341, 348, 348, 380, 380, 387, 387, 504, 504, 538, 538, 680, 680, 853, 853, 939, 939, 964, 964, 982, 982, 983, 983], "q = (0, 0, 1/2)": [38, 38, 62, 62, 68, 68, 86, 86, 96, 96, 99, 99, 108, 108, 123, 123, 129, 129, 162, 162, 175, 175, 179, 179, 206, 206, 215, 215, 222, 222, 233, 233, 276, 276, 276, 276, 340, 340, 358, 358, 368, 368, 373, 373, 522, 522, 524, 524, 827, 827, 866, 866, 923, 923, 924, 924, 958, 958, 976, 976], "q = (1/2, 0, 1/2)": [51, 51, 63, 63, 64, 64, 87, 87, 100, 100, 102, 102, 105, 105, 110, 110, 136, 136, 152, 152, 163, 163, 171, 171, 196, 196, 204, 204, 224, 224, 226, 226, 278, 278, 282, 282, 332, 332, 354, 354, 372, 372, 387, 387, 513, 513, 520, 520, 801, 801, 812, 812, 956, 956, 958, 958, 960, 960, 975, 975], "q = (1/2, 1/2, 1/2)": [57, 57, 57, 57, 78, 78, 78, 78, 96, 96, 96, 96, 107, 107, 107, 107, 148, 148, 148, 148, 166, 166, 166, 166, 202, 202, 202, 202, 225, 225, 225, 225, 279, 279, 279, 279, 343, 343, 343, 343, 380, 380, 380, 380, 517, 517, 517, 517, 806, 806, 806, 806, 957, 957, 957, 957, 968, 968, 968, 968], "q = (0, 1/2, 1/2)": [59, 59, 59, 59, 70, 70, 70, 70, 93, 93, 93, 93, 120, 120, 120, 120, 143, 143, 143, 143, 179, 179, 179, 179, 213, 213, 213, 213, 227, 227, 227, 227, 276, 276, 276, 276, 349, 349, 349, 349, 370, 370, 370, 370, 523, 523, 523, 523, 843, 843, 843, 843, 924, 924, 924, 924, 969, 969, 969, 969]}, "dispersion_cm-1": {"(ζ, 0, 0)": {"ζ = 0": [0, 0, 0, 42, 57, 69, 74, 83, 91, 96, 101, 101, 109, 112, 121, 122, 128, 131, 134, 139, 160, 162, 168, 171, 179, 195, 201, 214, 215, 243, 245, 248, 248, 248, 312, 327, 331, 345, 355, 359, 367, 369, 388, 391, 508, 515, 535, 542, 681, 681, 853, 895, 916, 926, 930, 946, 972, 975, 986, 1018], "ζ = 1/4*": [10, 35, 47, 53, 63, 63, 66, 78, 79, 86, 88, 89, 111, 116, 117, 127, 133, 134, 142, 154, 160, 161, 163, 168, 168, 185, 188, 214, 218, 237, 238, 242, 248, 248, 311, 331, 334, 341, 354, 357, 372, 376, 383, 393, 503, 514, 534, 541, 680, 681, 841, 878, 931, 934, 949, 950, 973, 973, 986, 1009], "ζ = 1/2": [22, 23, 38, 55, 61, 69, 71, 72, 74, 84, 92, 108, 112, 113, 118, 127, 128, 138, 142, 157, 158, 161, 162, 162, 171, 171, 175, 215, 220, 230, 232, 233, 247, 248, 309, 334, 336, 339, 352, 356, 377, 383, 383, 390, 502, 510, 534, 541, 680, 681, 831, 866, 938, 939, 961, 965, 969, 979, 985, 997]}, "(0, ζ, 0)": {"ζ = 0": [0, 0, 0, 42, 57, 69, 74, 83, 91, 99, 101, 101, 109, 115, 121, 122, 123, 128, 131, 134, 160, 161, 162, 168, 187, 191, 195, 214, 215, 243, 245, 248, 248, 248, 312, 327, 331, 345, 355, 361, 367, 368, 388, 398, 508, 508, 535, 542, 681, 681, 895, 897, 925, 926, 930, 931, 972, 975, 1001, 1003], "ζ = 1/4*": [20, 25, 31, 47, 49, 70, 71, 72, 89, 96, 99, 101, 108, 121, 122, 123, 123, 130, 132, 135, 144, 152, 176, 185, 188, 189, 193, 214, 215, 237, 242, 244, 249, 249, 318, 327, 333, 348, 351, 359, 367, 368, 389, 396, 508, 508, 536, 541, 681, 681, 895, 897, 925, 926, 931, 931, 972, 974, 1001, 1003], "ζ = 1/2": [36, 36, 50, 50, 58, 58, 60, 60, 93, 93, 95, 95, 117, 117, 121, 121, 133, 133, 134, 134, 140, 140, 184, 184, 190, 190, 209, 209, 218, 218, 242, 242, 250, 250, 325, 325, 342, 342, 354, 354, 367, 367, 393, 393, 508, 508, 538, 538, 681, 681, 896, 896, 926, 926, 931, 931, 973, 973, 1002, 1002]}, "(0, 0, ζ)": {"ζ = 0": [0, 0, 0, 57, 69, 74, 83, 84, 91, 96, 101, 101, 109, 112, 121, 122, 123, 128, 131, 134, 160, 161, 162, 168, 171, 187, 195, 214, 215, 243, 245, 248, 248, 248, 324, 327, 331, 345, 355, 359, 367, 368, 388, 391, 508, 508, 535, 542, 681, 853, 882, 895, 916, 926, 930, 931, 946, 972, 975, 1001], "ζ = 1/4*": [14, 37, 55, 61, 66, 74, 84, 90, 93, 96, 101, 101, 106, 112, 119, 123, 127, 127, 150, 161, 166, 168, 173, 174, 183, 190, 190, 227, 228, 231, 231, 238, 241, 244, 321, 325, 340, 344, 348, 355, 367, 368, 377, 384, 510, 512, 535, 536, 741, 856, 877, 881, 919, 923, 928, 929, 949, 968, 968, 992], "ζ = 1/2": [38, 38, 62, 62, 68, 68, 86, 86, 96, 96, 99, 99, 108, 108, 123, 123, 129, 129, 162, 162, 175, 175, 179, 179, 206, 206, 215, 215, 222, 222, 233, 233, 276, 276, 276, 276, 340, 340, 358, 358, 368, 368, 373, 373, 522, 522, 524, 524, 827, 827, 866, 866, 923, 923, 924, 924, 958, 958, 976, 976]}}, "density_of_states": {"bin_width_cm-1": 100, "percent_of_modes": [19, 25, 14, 16, 0, 7, 1, 2, 4, 13, 0]}, "mean_frequency_cm-1": 354, "mean_frequency_by_element_cm-1": {"K": 116, "V": 404, "O": 416}, "debye_temperature_of_the_mean_frequency_K": 679, "widest_gap_cm-1": 138, "branch_groups": [{"branches": 44, "range_cm-1": [0, 398], "kinetic_energy_percent": {"O": 56, "K": 27, "V": 16}}, {"branches": 4, "range_cm-1": [501, 542], "kinetic_energy_percent": {"V": 51, "O": 49}}, {"branches": 4, "range_cm-1": [680, 897], "kinetic_energy_percent": {"O": 77, "V": 23}}, {"branches": 8, "range_cm-1": [916, 1018], "kinetic_energy_percent": {"O": 77, "V": 23}}], "zero_point_energy_meV_per_atom": 65.8, "vibrational_free_energy_meV_per_atom": {"50 K": 65, "100 K": 62, "200 K": 48, "298 K": 26, "600 K": -78, "1000 K": -271}, "vibrational_entropy_J_per_K_mol_atoms": {"50 K": 3.2, "100 K": 8.7, "200 K": 18.1, "298 K": 25.2, "600 K": 40.0, "1000 K": 52.0}, "isochoric_heat_capacity_J_per_K_mol_atoms": {"50 K": 5.4, "100 K": 10.8, "200 K": 16.2, "298 K": 19.1, "600 K": 22.8, "1000 K": 24.1}, "isochoric_specific_heat_at_298_K_J_per_g_K": 0.691, "mean_on_site_force_constant_N_per_m": {"K": 37, "V": 795, "O": 254}, "rms_displacement_along_one_axis_at_298_K_Å": null, "rms_displacement_along_one_axis_at_0_K_Å": null, "rms_displacement_by_axis_at_298_K_Å": null}, "structure": {"cell": {"a": 5.189, "b": 10.683, "c": 5.653}, "sites": [["K", "4d", 0.0616, 0.1041, 0.25], ["V", "4d", 0.4761, 0.8396, 0.25], ["O", "4c", 0.4126, 0.25, 0], ["O", "4d", 0.1594, 0.851, 0.25], ["O", "4d", 0.3932, 0.4787, 0.25]], "relaxed_in": "r²SCAN", "starting_structure": "a measured one from the Crystallography Open Database"}, "ground_state": {"method": "r²SCAN", "program": "dft", "energy_above_hull_meV_per_atom": 0, "magnetic_order": "none"}, "notes_on_the_results": {"notes": ["No mode is imaginary at the wavevectors that were calculated. Between them the interpolation dips to 20i cm⁻¹ in a few modes, which is probably its own error. Calculated directly at q = (1/5, 2/5, 0), where it gave 19i, the lowest mode is 31 cm⁻¹. At its other dips, calculated directly, the lowest mode is 7 cm⁻¹ at q = (0, 0, 1/8).", "The zone's boundary is listed only where a wave doubles the cell. The softest mode there has 60% of its kinetic energy on O and 40% on V, and moves the atoms mostly along c. O moves furthest.", "The displacements are unsettled and may be far off, and the sums at 50 to 200 K are less sure than the rest, since they rest on the longest waves, which the interpolation makes too soft.", "The dispersion's lines are in the reciprocal axes of the conventional cell, and run from Γ up to the wave that doubles the primitive cell. A point with * is interpolated, which is least sure for the lowest branches, and can make a real mode imaginary. At ζ = 0 the longitudinal modes have their shift for that direction. Here the interpolation may well make the lowest modes too soft."]}, "run_times": {"this_property": ["r²SCAN single point, 3 runs (20 atoms): from 17 s (64 k-points) to 25 s (90 k-points) on 4 vCPUs (AMD EPYC), summing to 61 s.", "r²SCAN single point, 109 runs: from 9 s (20 atoms, 64 k-points) to 2.4 min (160 atoms, 12 k-points) on 16 vCPUs (AMD EPYC), summing to 67 min.", "r²SCAN DFPT permittivity and Born charges with their ground state (20 atoms, 36 k-points, further k-points of its own for the field's response): 10 s on 16 vCPUs (AMD EPYC).", "phonopy, phonon spectrum and thermal properties from given force constants (20 atoms): 4 s on 4 vCPUs (AMD EPYC).", "phonopy, phonon density of states from given force constants (20 atoms): 2 s on 4 vCPUs (AMD EPYC).", "phonopy, phonon dispersion from given force constants (20 atoms): 2 s on 4 vCPUs (AMD EPYC).", "Together these used 18 vCPU-hours."]}}